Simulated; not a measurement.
{"formula": "LiAlH4", "space_group": "P2_1/c", "property": "phonon spectrum", "method": {"name": "harmonic phonons by finite displacements in r²SCAN", "program": "The DFT code for the forces and phonopy 4.13 for the interpolation, with our own scripts for the force constants and sums", "known_error": "In our tests of r²SCAN on insulators without moments, the highest optical frequency at Γ, without any longitudinal shift, was typically 1.3% from the measured one (91 crystals) and the entropy at 298 K 1.2% (62), with nine in ten within about 6 and 4%, but one soft polar mode was 30% too low."}, "notes": ["The force constants are from frozen waves at 12 distinct wavevectors, on a superlattice that is at least 14 Å across.", "The LO–TO splitting is from Born charges and ε∞ found by perturbation theory with r²SCAN.", "The optical frequencies at Γ are without the shift of the longitudinal modes.", "The sums over the modes are given whether or not the crystal survives to each temperature, and leave out anharmonicity and thermal expansion.", "An instability between the calculated wavevectors could be missed, as could a weak one to a uniform strain.", "The Debye temperature is that of a Debye spectrum with the same mean frequency, and can lie far from the usual one, which rests on the sound waves.", "The dispersion's lines are in the reciprocal axes of the conventional cell, and run from Γ up to the wave that doubles the primitive cell. A point with * is interpolated, which is least sure for the lowest branches, and can make a real mode imaginary. At ζ = 0 the longitudinal modes have their shift for that direction.", "Wavevectors q are in the reciprocal axes of the conventional cell.", "The remaining notes are on the crystal's structure and ground state.", "A real form can lie above another if it is made at high pressure or temperature. DFT can also misrank two forms, as r²SCAN puts rutile above anatase, and hcp Co above bcc.", "The gap in r²SCAN is typically 20 to 30% too narrow, by our tests."], "caution": "Some of these results are doubtful; see the notes after them.", "structure": {"cell": {"a": 4.81, "b": 7.787, "c": 7.768, "beta": 112.1}, "sites": [["Li", "4e", 0.0745, 0.0357, 0.3263], ["Al", "4e", 0.3586, 0.7017, 0.5684], ["H", "4e", 0.1424, 0.6287, 0.0222], ["H", "4e", 0.2571, 0.5817, 0.3857], ["H", "4e", 0.2982, 0.2365, 0.373], ["H", "4e", 0.3217, 0.599, 0.7391]], "relaxed_in": "r²SCAN", "starting_structure": "a measured one, of the deuterated compound, from the Crystallography Open Database"}, "values": {"has_imaginary_modes": null, "highest_frequency_cm-1": 1927, "optical_frequencies_at_gamma_cm-1": [104, 107, 120, 134, 137, 151, 154, 158, 172, 205, 220, 230, 233, 244, 244, 259, 280, 306, 312, 315, 330, 355, 360, 363, 393, 462, 478, 486, 492, 495, 495, 521, 534, 638, 688, 693, 700, 720, 730, 764, 785, 785, 792, 795, 812, 815, 825, 862, 900, 903, 904, 969, 983, 1703, 1704, 1787, 1800, 1814, 1828, 1832, 1834, 1836, 1837, 1871, 1874, 1905, 1910, 1919, 1920], "highest_longitudinal_frequency_at_gamma_cm-1": 1923, "frequencies_at_zone_boundary_cm-1": {"q = (1/2, 0, 0)": [45, 80, 98, 118, 118, 119, 138, 144, 147, 155, 157, 171, 180, 215, 219, 232, 242, 242, 247, 268, 306, 310, 327, 328, 338, 343, 361, 388, 464, 481, 484, 504, 516, 529, 533, 544, 656, 663, 691, 699, 736, 766, 768, 775, 789, 792, 793, 827, 827, 860, 890, 906, 907, 924, 963, 991, 1713, 1720, 1790, 1808, 1822, 1823, 1835, 1838, 1843, 1845, 1871, 1888, 1915, 1915, 1917, 1927], "q = (0, 1/2, 0)": [60, 60, 68, 68, 108, 108, 135, 135, 152, 152, 162, 162, 207, 207, 250, 250, 254, 254, 266, 266, 313, 313, 335, 335, 345, 345, 373, 373, 470, 470, 490, 490, 496, 496, 527, 527, 686, 686, 721, 721, 744, 744, 758, 758, 799, 799, 815, 815, 835, 835, 886, 886, 907, 907, 979, 979, 1725, 1725, 1795, 1795, 1822, 1822, 1833, 1833, 1847, 1847, 1879, 1879, 1908, 1908, 1922, 1922], "q = (0, 0, 1/2)": [68, 68, 80, 80, 108, 108, 126, 126, 147, 147, 164, 164, 222, 222, 230, 230, 263, 263, 282, 282, 300, 300, 332, 332, 351, 351, 364, 364, 465, 465, 494, 494, 502, 502, 524, 524, 676, 676, 724, 724, 725, 725, 777, 777, 790, 790, 810, 810, 815, 815, 886, 886, 943, 943, 981, 981, 1704, 1704, 1794, 1794, 1822, 1822, 1829, 1829, 1850, 1850, 1894, 1894, 1912, 1912, 1919, 1919], "q = (1/2, 1/2, 0)": [71, 71, 107, 107, 122, 122, 136, 136, 164, 164, 167, 167, 209, 209, 225, 225, 233, 233, 258, 258, 303, 303, 335, 335, 343, 343, 357, 357, 468, 468, 513, 513, 515, 515, 532, 532, 672, 672, 700, 700, 737, 737, 754, 754, 789, 789, 821, 821, 838, 838, 897, 897, 921, 921, 978, 978, 1708, 1708, 1799, 1799, 1825, 1825, 1840, 1840, 1852, 1852, 1866, 1866, 1916, 1916, 1924, 1924], "q = (0, 1/2, 1/2)": [72, 72, 83, 83, 113, 113, 127, 127, 147, 147, 160, 160, 230, 230, 237, 237, 266, 266, 276, 276, 308, 308, 316, 316, 350, 350, 364, 364, 470, 470, 491, 491, 498, 498, 538, 538, 675, 675, 706, 706, 735, 735, 782, 782, 789, 789, 812, 812, 826, 826, 885, 885, 948, 948, 966, 966, 1720, 1720, 1789, 1789, 1825, 1825, 1826, 1826, 1846, 1846, 1891, 1891, 1912, 1912, 1919, 1919], "q = (1/2, 0, 1/2)": [88, 88, 107, 107, 126, 126, 141, 141, 150, 150, 156, 156, 212, 212, 228, 228, 246, 246, 262, 262, 284, 284, 327, 327, 360, 360, 382, 382, 449, 449, 496, 496, 520, 520, 537, 537, 684, 684, 691, 691, 732, 732, 764, 764, 798, 798, 819, 819, 842, 842, 909, 909, 932, 932, 962, 962, 1715, 1715, 1797, 1797, 1828, 1828, 1837, 1837, 1845, 1845, 1878, 1878, 1915, 1915, 1922, 1922], "q = (1/2, 1/2, 1/2)": [100, 100, 123, 123, 125, 125, 135, 135, 145, 145, 160, 160, 201, 201, 228, 228, 243, 243, 275, 275, 276, 276, 337, 337, 366, 366, 368, 368, 460, 460, 496, 496, 527, 527, 528, 528, 680, 680, 682, 682, 742, 742, 748, 748, 796, 796, 824, 824, 839, 839, 912, 912, 938, 938, 955, 955, 1708, 1708, 1800, 1800, 1831, 1831, 1834, 1834, 1859, 1859, 1861, 1861, 1918, 1918, 1921, 1921]}, "dispersion_cm-1": {"(ζ, 0, 0)": {"ζ = 0": [0, 0, 0, 104, 107, 120, 137, 137, 151, 154, 158, 172, 205, 220, 230, 233, 244, 244, 259, 286, 306, 312, 330, 335, 355, 363, 363, 393, 462, 478, 486, 493, 495, 495, 521, 534, 638, 688, 695, 700, 730, 763, 785, 785, 792, 795, 812, 815, 824, 862, 867, 903, 904, 913, 969, 983, 1704, 1720, 1787, 1800, 1814, 1828, 1832, 1834, 1837, 1871, 1874, 1898, 1905, 1910, 1919, 1920], "ζ = 1/4*": [53, 58, 85, 97, 124, 132, 135, 142, 143, 152, 162, 164, 166, 204, 237, 239, 241, 254, 268, 270, 299, 315, 322, 328, 342, 351, 377, 388, 476, 477, 483, 493, 510, 513, 526, 535, 643, 688, 688, 703, 725, 756, 778, 783, 792, 793, 814, 816, 824, 855, 885, 906, 906, 918, 966, 988, 1708, 1720, 1788, 1803, 1818, 1829, 1832, 1837, 1842, 1853, 1875, 1892, 1912, 1913, 1916, 1925], "ζ = 1/2": [45, 80, 98, 118, 118, 119, 138, 144, 147, 155, 157, 171, 180, 215, 219, 232, 242, 242, 247, 268, 306, 310, 327, 328, 338, 343, 361, 388, 464, 481, 484, 504, 516, 529, 533, 544, 656, 663, 691, 699, 736, 766, 768, 775, 789, 792, 793, 827, 827, 860, 890, 906, 907, 924, 963, 991, 1713, 1720, 1790, 1808, 1822, 1823, 1835, 1838, 1843, 1845, 1871, 1888, 1915, 1915, 1917, 1927]}, "(0, ζ, 0)": {"ζ = 0": [0, 0, 0, 104, 107, 120, 134, 137, 151, 154, 158, 172, 205, 220, 231, 233, 244, 245, 259, 280, 312, 315, 330, 342, 355, 360, 363, 393, 462, 478, 485, 492, 495, 495, 521, 534, 688, 693, 700, 720, 723, 764, 769, 785, 786, 792, 795, 815, 825, 862, 873, 900, 903, 904, 969, 988, 1703, 1748, 1787, 1800, 1814, 1832, 1834, 1836, 1837, 1851, 1874, 1888, 1905, 1910, 1920, 1923], "ζ = 1/4*": [34, 37, 54, 94, 105, 109, 133, 136, 156, 156, 159, 167, 206, 210, 240, 247, 248, 250, 259, 277, 313, 313, 330, 341, 348, 355, 364, 388, 461, 482, 483, 488, 497, 498, 522, 532, 687, 688, 710, 723, 729, 758, 762, 768, 792, 799, 805, 818, 825, 851, 878, 894, 905, 906, 972, 985, 1709, 1741, 1790, 1799, 1816, 1829, 1832, 1835, 1842, 1850, 1875, 1885, 1906, 1910, 1921, 1923], "ζ = 1/2": [60, 60, 68, 68, 108, 108, 135, 135, 152, 152, 162, 162, 207, 207, 250, 250, 254, 254, 266, 266, 313, 313, 335, 335, 345, 345, 373, 373, 470, 470, 490, 490, 496, 496, 527, 527, 686, 686, 721, 721, 744, 744, 758, 758, 799, 799, 815, 815, 835, 835, 886, 886, 907, 907, 979, 979, 1725, 1725, 1795, 1795, 1822, 1822, 1833, 1833, 1847, 1847, 1879, 1879, 1908, 1908, 1922, 1922]}, "(0, 0, ζ)": {"ζ = 0": [0, 0, 0, 104, 107, 120, 135, 137, 151, 154, 158, 172, 205, 230, 233, 244, 244, 244, 259, 284, 306, 312, 321, 330, 355, 360, 363, 393, 462, 478, 490, 495, 495, 509, 521, 534, 638, 688, 700, 719, 730, 759, 781, 785, 785, 792, 795, 812, 815, 830, 862, 903, 904, 969, 978, 983, 1704, 1704, 1787, 1800, 1814, 1828, 1832, 1834, 1837, 1871, 1874, 1904, 1905, 1917, 1919, 1920], "ζ = 1/4*": [38, 40, 64, 93, 108, 116, 123, 130, 151, 157, 161, 172, 210, 226, 230, 236, 244, 265, 276, 283, 296, 306, 332, 332, 338, 362, 366, 382, 462, 473, 493, 497, 500, 507, 507, 536, 651, 687, 709, 721, 729, 743, 779, 782, 787, 794, 800, 812, 815, 823, 871, 898, 917, 963, 979, 982, 1704, 1704, 1789, 1799, 1816, 1826, 1829, 1832, 1842, 1859, 1885, 1900, 1908, 1917, 1918, 1920], "ζ = 1/2": [68, 68, 80, 80, 108, 108, 126, 126, 147, 147, 164, 164, 222, 222, 230, 230, 263, 263, 282, 282, 300, 300, 332, 332, 351, 351, 364, 364, 465, 465, 494, 494, 502, 502, 524, 524, 676, 676, 724, 724, 725, 725, 777, 777, 790, 790, 810, 810, 815, 815, 886, 886, 943, 943, 981, 981, 1704, 1704, 1794, 1794, 1822, 1822, 1829, 1829, 1850, 1850, 1894, 1894, 1912, 1912, 1919, 1919]}}, "density_of_states": {"bin_width_cm-1": 100, "percent_of_modes": [4, 13, 12, 10, 5, 6, 4, 10, 7, 7, 0, 0, 0, 0, 0, 0, 0, 5, 12, 6]}, "mean_frequency_cm-1": 775, "mean_frequency_by_element_cm-1": {"Li": 284, "Al": 243, "H": 1031}, "debye_temperature_of_the_mean_frequency_K": 1487, "widest_gap_cm-1": 704, "branch_groups": [{"branches": 28, "range_cm-1": [0, 397], "kinetic_energy_percent": {"Li": 40, "Al": 38, "H": 22}}, {"branches": 8, "range_cm-1": [447, 544], "kinetic_energy_percent": {"H": 90}}, {"branches": 20, "range_cm-1": [638, 999], "kinetic_energy_percent": {"H": 96}}, {"branches": 2, "range_cm-1": [1703, 1748], "kinetic_energy_percent": {"H": 97}}, {"branches": 14, "range_cm-1": [1787, 1927], "kinetic_energy_percent": {"H": 97}}], "zero_point_energy_meV_per_atom": 144.1, "vibrational_free_energy_meV_per_atom": {"50 K": 144, "100 K": 143, "200 K": 137, "298 K": 127, "600 K": 69, "1000 K": -50}, "vibrational_entropy_J_per_K_mol_atoms": {"50 K": 0.8, "100 K": 3.1, "200 K": 8.1, "298 K": 12.5, "600 K": 23.4, "1000 K": 33.7}, "isochoric_heat_capacity_J_per_K_mol_atoms": {"50 K": 1.9, "100 K": 5.0, "200 K": 9.6, "298 K": 12.8, "600 K": 18.3, "1000 K": 21.6}, "isochoric_specific_heat_at_298_K_J_per_g_K": 2.02, "mean_on_site_force_constant_N_per_m": {"Li": 40, "Al": 272, "H": 84}, "rms_displacement_along_one_axis_at_298_K_Å": null, "rms_displacement_along_one_axis_at_0_K_Å": null, "rms_displacement_by_axis_at_298_K_Å": null}, "measured": ["The measured heat capacity is 13.87 J/(K·mol of atoms), at 298.15 K (quoted by the CRC Handbook of Chemistry and Physics, 2000).", "The measured standard entropy is 13.12 J/(K·mol of atoms), at 298 K (quoted by the CRC Handbook of Chemistry and Physics, 2000).", "A measured heat capacity is at constant pressure, and so tends to lie above one at constant volume. It also includes any share of the spins and of the conduction electrons.", "A measured entropy includes any share of the spins and of the conduction electrons, and what expansion adds, which a value at a fixed volume leaves out.", "Measured: heat capacity 83.2 J/(mol K) (single crystal, 298 K).", "Measured: heat capacity 20.65 cal/(mol K), or 14.4 J/(K·mol of atoms) (298 K).", "Measured: heat capacity 13.86 J/(K·mol of atoms) (298 K).", "Measured: highest zone-centre phonon 1829 cm⁻¹ (alpha, monoclinic, powder, 300 K, Raman spectroscopy).", "Measured: standard entropy 78.7 J/(mol K), or 13.1 J/(K·mol of atoms) (298 K).", "Measured: standard entropy 78.7 J/(mol K) (298 K).", "Measured: standard entropy 78.72 J/(mol K), or 13.12 J/(K·mol of atoms) (298.15 K, evaluated compilation)."], "ground_state": {"method": "r²SCAN", "program": "dft", "energy_above_hull_meV_per_atom": 28, "magnetic_order": "none"}, "notes_on_the_results": {"notes": ["The mode of 45 cm⁻¹ at q = (1/2, 0, 0) is within the calculation's noise of zero, and so might be imaginary.", "The zone's boundary is listed only where a wave doubles the cell. The softest mode there has 54% of its kinetic energy on Al and 41% on H. H moves furthest.", "A mode at Γ or on the zone's boundary is too soft, beside the calculation's noise, to be sure of its frequency or that it's real, so the displacements are unsettled and may be far off, and the sums at 50 to 200 K are less sure than the rest.", "The remaining notes are on the crystal's structure and ground state.", "The crystal lies 28 meV per atom above another structure of this formula, one from our own calculations in space group P2_1/c too but with its atoms arranged differently."]}, "run_times": {"this_property": ["r²SCAN single point (24 atoms, 64 k-points): 18 s on 4 vCPUs (AMD EPYC).", "r²SCAN single point, 235 runs: from 4 s (24 atoms, 64 k-points) to 21 s (96 atoms, 16 k-points) on 16 vCPUs, summing to 46 min.", "r²SCAN DFPT permittivity and Born charges with their ground state (24 atoms, 45 k-points, further k-points of its own for the field's response): 9 s on 16 vCPUs (AMD EPYC).", "phonopy, phonon spectrum and thermal properties from given force constants (24 atoms): 10 s on 4 vCPUs (AMD EPYC).", "phonopy, phonon density of states from given force constants (24 atoms): 6 s on 4 vCPUs (AMD EPYC).", "phonopy, phonon dispersion from given force constants (24 atoms): 2 s on 4 vCPUs (AMD EPYC).", "Together these used 12 vCPU-hours."]}}